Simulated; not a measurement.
{"formula": "CaCO3", "space_group": "R-3c", "property": "surface energy and band edges", "of": {"face": "(1 0 -1 1)", "termination": "half a plane of CaO2, with CO at 1.05 Å beneath it as cut"}, "method": {"name": "r²SCAN on a slab, with HSE06 for the band edges that are marked so", "program": "dft", "known_error": "In our tests on ten faces, ionisation energies were on average 0.4 eV off in HSE06 and 0.8 in r²SCAN, and up to 1.1 and 1.7 too low (MgO), and seven faces' affinities 0.3 and 0.4 eV off on average, and up to 0.9 and 1.2; the surface energy is untested."}, "notes": ["The band edges are the crystal's own, and leave out the face's states in the gap.", "The cut leaves half of one plane on each side, and a face that ends in a whole plane can have very different values.", "The cut breaks 10.3 Ca–O (2.36 Å) and 3.4 C–O (1.29 Å) bonds per nm², for the two new faces together.", "The slab is bare and stoichiometric. A learned potential (PET-OMat) chose its cut and starting positions, from which r²SCAN relaxed it, with its middle held. A reconstruction may have been missed.", "The remaining notes are on the crystal's structure and ground state.", "The gap in r²SCAN is typically 20 to 30% too narrow, by our tests."], "caution": "Some of these results are doubtful; see the notes after them.", "values": {"surface_energy_J_per_m2": 0.71, "ionisation_energy_eV": 6.41, "electron_affinity_eV": 0.61, "ionisation_energy_hse06_eV": 7.33, "electron_affinity_hse06_eV": 0.2, "gap_at_face_eV": 5.12, "filled_surface_states_above_valence_top_eV": 0.41, "empty_surface_states_below_conduction_bottom_eV": 0.27, "tensile_surface_stress_averaged_over_directions_N_per_m": 0.1, "outer_atoms_move_out_from_slab_middle_A": {"O": {"least": -0.43, "greatest": -0.18}, "Ca": -0.42}}, "measured": ["Measured: surface energy 0.23 J/m² (calcite, single crystal, (10-11) face, cleavage rhombohedron plane).", "Measured: surface energy 0.23 J/m² (calcite, (10-11) face)."], "structure": {"cell": {"a": 5.004, "c": 16.967}, "sites": [["Ca", "6b", 0, 0, 0], ["C", "6a", 0, 0, 0.25], ["O", "18e", 0.2571, 0, 0.25]], "relaxed_in": "r²SCAN", "starting_structure": "a measured one from the Crystallography Open Database", "slab": {"atoms": 100, "thickness_A": 21.0, "surface_cell": {"a": 5.0, "b": 11.67, "gamma": 90.0}}}, "ground_state": {"method": "r²SCAN", "program": "dft", "energy_above_hull_meV_per_atom": 0, "magnetic_order": "none"}, "notes_on_the_results": {"notes": ["Relaxing forms new C–O bonds of 1.31 Å in place of severed ones.", "It moves O atoms by up to 1.4 Å, so the values are of a face that has rearranged, and may no longer end as it was cut.", "The lowest of the face's empty states lies only 0.88 eV under the vacuum level, and so may reach well outside the face."]}, "run_times": {"this_property": ["The learned potential PET-OMat, first guess at the structure, which DFT may not use (10 atoms): 11 s on 4 vCPUs (AMD EPYC).", "The learned potential PET-OMat, screening and relaxations of candidate slabs, 3 runs (at most 128 atoms): from 1.8 min (1 face) to 12 min (13 faces) on 16 vCPUs, summing to 16 min.", "r²SCAN relaxation in a fixed cell, 6 runs (8 k-points, cell with vacuum): from 24 s (40 atoms, 5 steps) to 89 s (100 atoms, 9 steps) on 16 vCPUs, summing to 4.6 min.", "r²SCAN single point, 8 runs (cell with vacuum): from 13 s (60 atoms, 6 k-points) to 34 s (100 atoms, 8 k-points) on 16 vCPUs, summing to 2.7 min.", "r²SCAN single point, 4 runs: from 4 s (10 atoms, 96 k-points) to 26 s (40 atoms, 6 k-points, cell with vacuum) on 4 vCPUs, summing to 63 s.", "r²SCAN single point with band energies, 3 runs (cell with vacuum): from 67 s (80 atoms, 12 k-points, bands at 29 k-points) to 2.2 min (60 atoms, 12 k-points, bands at 22 k-points) on 16 vCPUs, summing to 5.1 min.", "r²SCAN single point with band energies, 2 runs (10 atoms, bands at 1 k-point): 5 s (50 k-points) and 5 s (4×4×4 k-mesh) on 4 vCPUs (Intel Xeon).", "HSE06 single point with band energies (10 atoms, 50 k-points, bands at 4 k-points): 9 s on 16 vCPUs (Intel Xeon).", "HSE06 single point, 3 runs (6 k-points, cell with vacuum): from 2.5 min (40 atoms) to 21 min (60 atoms) on 16 vCPUs, summing to 35 min.", "Together these used 17 vCPU-hours.", "These runs were for 3 cuts of its faces together."]}}